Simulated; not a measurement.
{"subject": "A step of wet etching: the Si–O bond of Si(OSiH₃)F₂–OSiH₃, attacked in water by F⁻, with 2 further water molecules", "context": "The cluster is a free molecule that stands for one site of SiO₂, with no lattice to hold it. The etchant is met in ammonium fluoride and buffered HF. Clusters and etchants are crossed systematically, so this needn't be a workable etch, and one step's rate isn't a film's etch rate.", "cluster_smiles": "F[Si:1](F)(O[SiH3])[O:2][SiH3]", "etchant_smiles": "[F-:3]", "numbered_atoms": "1 is the centre, 2 leaves it, and 3 or an atom like it attacks. Protons on N, O, S and halogens are free to move, so the names are of the starting forms.", "total_charge": -1, "method": {"search": "A learned potential (OrbMol-v2), with a correction for the solvent that we fitted to DFT, searched at random for the complexes, intermediates and saddles, with protons passing directly or by way of the other molecules. It kept only paths on which the named etchant breaks the named bond, though a water may bind the centre too, and which leave the cluster's other bonds whole. So an attack by another of the molecules, on another bond or on a capping group may be faster. Most of that search ran on a quicker network that we taught to copy the potential, which then refined the lowest. All structures are closed shells, so no path by way of radicals, or of the solid's own electrons and holes, was searched.", "structures_and_vibrations": "B3LYP-D4 in PySCF, in a C-PCM continuum of water with SMD's radii (but at least 2 Å for metals), then converged the lowest candidates, followed each saddle downhill to both its ends by relaxations in short steps, and gave the vibrations, by differences of its forces. Its basis is def2-SVP on H to F, and def2-TZVP on heavier atoms without the main groups' f functions, with diffuse functions on N, chalcogens and halogens. Every structure, vibration and energy here is from DFT or beyond. ", "energies": "Final energies are single points by PySCF, in the def2-TZVPD basis with density fitting, in SMD's continuum of water at 25 °C, with SMD18's radii for Br and I and at least 2 Å for each metal. Elements past Kr have def2's scalar-relativistic core potentials, and there is no other relativity, no spin–orbit coupling and no counterpoise correction. The second continuum is C-PCM, with 1.2 times the van der Waals radii (1.32 Å for H, and at least 2.4 Å for metals) and no surface tensions. The values in a vacuum are on the same structures. There most ions with two or more negative charges don't bind their last electrons, which only the basis holds in. CCSD(T) is a composite estimate of its basis limit in a vacuum, with ωB97M-V's solvation energy added: Hartree–Fock in quadruple zeta, MP2's correlation extrapolated from triple and quadruple zeta (both by PySCF), and Psi4's DLPNO-CCSD(T) less its local MP2 in triple zeta, with its normal cut-offs, but for a tight one on pairs and looser ones on triples. The bases are jun-cc-pV(n+d)Z for H, B to F and Al to Cl, cc-pwCVnZ for the d block, and aug-cc-pwCVnZ less its highest diffuse shell for the heavier p block, with core potentials from Cu on. The d block's outer cores and the heavier p block's d shells are correlated, and other cores are frozen. On 14 small reactions of ours, the local approximation was 0.014 eV (0.6% of their mean size) from canonical CCSD(T) on average, and at most 0.04 eV (3%), and bound every complex a little too weakly.", "charges_and_bond_orders": "Charges, Wiberg's bond orders (both in intrinsic atomic orbitals) and frontier levels are ωB97M-V's in SMD. Atoms are numbered by their lines in that point's own structure, and angles are in degrees.", "free_energies": "A free energy adds to each method's energy the zero-point and thermal terms of a rigid rotor and harmonic oscillator, with Grimme's free-rotor entropy for soft modes, at 1 mol/L. Each state is the lowest arrangement that was found for it, with no symmetry number or entropy of conformers, so values are for one bond. Changes of conformer and of hydrogen bonds, the moves of protons away from an intermediate's centre or within the reactants' and products' complexes, and a metal's uptake of water are all taken to be fast.", "barriers_and_rates": "The barrier is the largest rise in free energy along the path, from the separate reactants, their complex, or any intermediate that is reached before that rise's top. B3LYP-D4, with estimated thermal terms, judges which minima off the path are so reached. But where such a minimum seemed deep enough to raise the barrier, and its way in lay within about 30 kJ/mol of that top, ωB97M-V at 25 °C settles it for all methods. Every method's barrier is along the path that is lowest by ωB97M-V, which needn't be its own lowest. Rates are Eyring's, with no tunnelling or recrossing. The continuum is that of pure water at 25 °C at every temperature, which is a rough stand-in for a hot or concentrated bath, and its own entropy is counted in the energy. Bringing molecules together costs a gas's entropy here, so a barrier from the separate reactants probably grows too fast with temperature, by roughly 15 kJ/mol in 100 K, and these rates give no reliable activation energy."}, "known_errors": "These calculations missed their check against measurements, in every method. On 31 measured rates of molecules in water, ωB97M-V's barriers are 13 kJ/mol (17%) off on average, which is over a hundredfold in rate. It orders 49 of 53 clearly different pairs of molecules' rates rightly, but its differences are about as far off as the measured ones are large. Against 19 etch rates of Si, Ge and their compounds, each taken as one site's barrier, it's 27 kJ/mol (30%) off, and orders only 16 of 21 clear pairs rightly, so it doesn't predict selectivities. Its 22 activation energies are 30 kJ/mol (51%) too low on average. No molecule tested an oxidation, fluoride's attack on Si, or any bond of Si or Ge but Si–O, and nothing tested HfO₂, ZrO₂, a low-k film or any III–V compound but AlN. For Si–O bonds, ωB97M-V's barriers are 13 kJ/mol (19%) too high on average for four methylsiloxanes with H₃O⁺ and OH⁻, but 30 (30%) too low against six etch rates of silica. In our own tests, three new searches in place of the one, with an earlier and less thorough way of following them up, moved 102 barriers by 4 kJ/mol (6%) on average, 13 of them by over 10, and by at most 26. Converging and vibrating the structures again in a triple-zeta basis on every atom moved 21 smaller cases' barriers by 1.2 kJ/mol (1.4%) on average, and by at most 4. The forces leave out the grid's response. Adding it, on a finer grid, moved 34 structures' free energies by 0.3 kJ/mol on average (0.4% of a typical barrier), and by at most 3.", "separate_reactants": {"about": "The zero of every level is the cluster alone at 1 mol/L, and the etchant together with its waters at 1 mol/L, each in the continuum.", "cluster": {"centre": "Si2", "centre's_charge": 2.09, "centre's_neighbours": [{"atoms": "Si2–O6", "group": "O(Si), which leaves", "length_ang": 1.59, "bond_order": 0.78, "charge": -1.02, "hydrogen_bonds_accepted": 0}, {"atoms": "Si2–F1", "group": "F", "length_ang": 1.597, "bond_order": 0.64, "charge": -0.58, "hydrogen_bonds_accepted": 0, "angle_from_the_leaving_atom": 109}, {"atoms": "Si2–F3", "group": "F", "length_ang": 1.596, "bond_order": 0.64, "charge": -0.58, "hydrogen_bonds_accepted": 0, "angle_from_the_leaving_atom": 109}, {"atoms": "Si2–O4", "group": "O(Si)", "length_ang": 1.589, "bond_order": 0.78, "charge": -1.02, "hydrogen_bonds_accepted": 0, "angle_from_the_leaving_atom": 115}], "highest_filled_eV": -11.351, "lowest_empty_eV": 0.655, "imaginary_modes_counted_as_real_per_cm": ["36i"]}, "etchant_with_its_waters": {"molecules": "F⁻ + 2 H₂O", "highest_filled_eV": -10.877, "imaginary_modes_counted_as_real_per_cm": ["32i"]}}, "mechanism": "associative: the centre takes a new group, and the bond breaks afterwards", "lowest_path_found": [{"point": "the reactants' complex", "molecules": "Si₃H₆O₂F₂ + F⁻ + 2 H₂O", "free_energy_at_25_C_kJ_per_mol": {"ωB97M-V": 32.7, "PBE0-D3(BJ)": 38.9, "r²SCAN-D4": 31.0, "LC-ωPBE-D3(BJ)": 39.4, "CCSD(T)": 38.4, "ωB97M-V in C-PCM": 31.2}, "energy_without_thermal_terms_by_ωB97M-V_kJ_per_mol": -31.4, "centre": "Si2", "centre's_charge": 2.06, "centre's_neighbours": [{"atoms": "Si2–O6", "group": "O(Si), which leaves", "length_ang": 1.594, "bond_order": 0.77, "charge": -1.01, "hydrogen_bonds_accepted": 0}, {"atoms": "Si2–F1", "group": "F", "length_ang": 1.599, "bond_order": 0.63, "charge": -0.57, "hydrogen_bonds_accepted": 0, "angle_from_the_leaving_atom": 112}, {"atoms": "Si2–F3", "group": "F", "length_ang": 1.604, "bond_order": 0.63, "charge": -0.58, "hydrogen_bonds_accepted": 0, "angle_from_the_leaving_atom": 106}, {"atoms": "Si2–O4", "group": "O(Si)", "length_ang": 1.595, "bond_order": 0.78, "charge": -1.01, "hydrogen_bonds_accepted": 0, "angle_from_the_leaving_atom": 117}]}, {"point": "held point 1", "what": "No lower saddle was found for this part, in which Si2–F8 forms. In its place this is the structure relaxed with Si2–F8 held apart, from which DFT falls to the bonded side when it's let go.", "force_left_on_that_bond_eV_per_ang": 0.12, "free_energy_at_25_C_kJ_per_mol": {"ωB97M-V": 29.5, "PBE0-D3(BJ)": 34.9, "r²SCAN-D4": 26.3, "LC-ωPBE-D3(BJ)": 34.6, "CCSD(T)": 34.0, "ωB97M-V in C-PCM": 34.6}, "energy_without_thermal_terms_by_ωB97M-V_kJ_per_mol": -30.5, "note": "By ωB97M-V, with the thermal terms, it lies under a neighbouring minimum, and so is no barrier from that side.", "centre": "Si2", "centre's_charge": 2.07, "centre's_neighbours": [{"atoms": "Si2–O6", "group": "O(Si), which leaves", "length_ang": 1.591, "bond_order": 0.78, "charge": -1.01, "hydrogen_bonds_accepted": 0}, {"atoms": "Si2–F1", "group": "F", "length_ang": 1.596, "bond_order": 0.64, "charge": -0.57, "hydrogen_bonds_accepted": 0, "angle_from_the_leaving_atom": 111}, {"atoms": "Si2–F3", "group": "F", "length_ang": 1.601, "bond_order": 0.64, "charge": -0.58, "hydrogen_bonds_accepted": 0, "angle_from_the_leaving_atom": 107}, {"atoms": "Si2–O4", "group": "O(Si)", "length_ang": 1.591, "bond_order": 0.77, "charge": -1.02, "hydrogen_bonds_accepted": 0, "angle_from_the_leaving_atom": 116}, {"atoms": "Si2–F8", "group": "F", "length_ang": 3.276, "bond_order": 0, "charge": -0.72, "hydrogen_bonds_accepted": 2, "angle_from_the_leaving_atom": 65}]}, {"point": "intermediate 1", "what": "an adduct", "molecules": "Si₃H₆O₂F₃⁻ + 2 H₂O", "free_energy_at_25_C_kJ_per_mol": {"ωB97M-V": -27.0, "PBE0-D3(BJ)": -17.1, "r²SCAN-D4": -28.1, "LC-ωPBE-D3(BJ)": -16.9, "CCSD(T)": -22.7, "ωB97M-V in C-PCM": -26.4}, "energy_without_thermal_terms_by_ωB97M-V_kJ_per_mol": -96.2, "centre": "Si2", "centre's_charge": 1.99, "centre's_neighbours": [{"atoms": "Si2–O6", "group": "O(Si), which leaves", "length_ang": 1.655, "bond_order": 0.69, "charge": -1.02, "hydrogen_bonds_accepted": 0}, {"atoms": "Si2–F1", "group": "F", "length_ang": 1.64, "bond_order": 0.6, "charge": -0.6, "hydrogen_bonds_accepted": 0, "angle_from_the_leaving_atom": 120}, {"atoms": "Si2–F3", "group": "F", "length_ang": 1.723, "bond_order": 0.48, "charge": -0.63, "hydrogen_bonds_accepted": 0, "angle_from_the_leaving_atom": 92}, {"atoms": "Si2–O4", "group": "O(Si)", "length_ang": 1.667, "bond_order": 0.67, "charge": -1.01, "hydrogen_bonds_accepted": 1, "angle_from_the_leaving_atom": 120}, {"atoms": "Si2–F8", "group": "F", "length_ang": 1.711, "bond_order": 0.49, "charge": -0.62, "hydrogen_bonds_accepted": 1, "angle_from_the_leaving_atom": 90}], "imaginary_modes_counted_as_real_per_cm": ["1i"]}, {"point": "saddle 1", "what": "Between the two ends of its descents, Si2–O10 forms.", "unstable_mode_per_cm": "70i", "that_mode_mostly_changes": ["Si2–O10"], "free_energy_at_25_C_kJ_per_mol": {"ωB97M-V": 0.1, "PBE0-D3(BJ)": 14.9, "r²SCAN-D4": -1.0, "LC-ωPBE-D3(BJ)": 13.2, "CCSD(T)": 8.5, "ωB97M-V in C-PCM": -1.4}, "energy_without_thermal_terms_by_ωB97M-V_kJ_per_mol": -71.8, "centre": "Si2", "centre's_charge": 1.97, "centre's_neighbours": [{"atoms": "Si2–O6", "group": "O(Si), which leaves", "length_ang": 1.711, "bond_order": 0.6, "charge": -1.01, "hydrogen_bonds_accepted": 1}, {"atoms": "Si2–F1", "group": "F", "length_ang": 1.669, "bond_order": 0.56, "charge": -0.62, "hydrogen_bonds_accepted": 0, "angle_from_the_leaving_atom": 153}, {"atoms": "Si2–F3", "group": "F", "length_ang": 1.687, "bond_order": 0.52, "charge": -0.63, "hydrogen_bonds_accepted": 0, "angle_from_the_leaving_atom": 88}, {"atoms": "Si2–O4", "group": "O(Si)", "length_ang": 1.665, "bond_order": 0.65, "charge": -1.03, "hydrogen_bonds_accepted": 0, "angle_from_the_leaving_atom": 105}, {"atoms": "Si2–F8", "group": "F", "length_ang": 1.692, "bond_order": 0.52, "charge": -0.62, "hydrogen_bonds_accepted": 0, "angle_from_the_leaving_atom": 89}, {"atoms": "Si2–O10", "group": "OH₂", "length_ang": 2.71, "bond_order": 0.1, "charge": -0.78, "hydrogen_bonds_accepted": 0, "angle_from_the_leaving_atom": 77}]}, {"point": "intermediate 2", "what": "an adduct", "molecules": "Si₃H₈O₃F₃⁻ + H₂O", "free_energy_at_25_C_kJ_per_mol": {"ωB97M-V": -2.4, "PBE0-D3(BJ)": 13.4, "r²SCAN-D4": -4.2, "LC-ωPBE-D3(BJ)": 9.7, "CCSD(T)": 8.9, "ωB97M-V in C-PCM": -3.0}, "energy_without_thermal_terms_by_ωB97M-V_kJ_per_mol": -82.4, "centre": "Si2", "centre's_charge": 1.93, "centre's_neighbours": [{"atoms": "Si2–O6", "group": "O(Si), which leaves", "length_ang": 1.745, "bond_order": 0.55, "charge": -1.02, "hydrogen_bonds_accepted": 1}, {"atoms": "Si2–F1", "group": "F", "length_ang": 1.697, "bond_order": 0.52, "charge": -0.64, "hydrogen_bonds_accepted": 0, "angle_from_the_leaving_atom": 167}, {"atoms": "Si2–F3", "group": "F", "length_ang": 1.701, "bond_order": 0.5, "charge": -0.64, "hydrogen_bonds_accepted": 0, "angle_from_the_leaving_atom": 89}, {"atoms": "Si2–O4", "group": "O(Si)", "length_ang": 1.707, "bond_order": 0.6, "charge": -1.03, "hydrogen_bonds_accepted": 0, "angle_from_the_leaving_atom": 98}, {"atoms": "Si2–F8", "group": "F", "length_ang": 1.699, "bond_order": 0.5, "charge": -0.64, "hydrogen_bonds_accepted": 0, "angle_from_the_leaving_atom": 91}, {"atoms": "Si2–O10", "group": "OH₂", "length_ang": 2.045, "bond_order": 0.32, "charge": -0.69, "hydrogen_bonds_accepted": 0, "angle_from_the_leaving_atom": 85}]}, {"point": "saddle 2", "what": "Between the two ends of its descents, H18 moves from O9 to O6 and H19 moves from O10 to O9.", "unstable_mode_per_cm": "673i", "that_mode_mostly_changes": ["O6–H18", "O9–H18", "O10–H19"], "free_energy_at_25_C_kJ_per_mol": {"ωB97M-V": 37.7, "PBE0-D3(BJ)": 44.1, "r²SCAN-D4": 23.8, "LC-ωPBE-D3(BJ)": 42.8, "CCSD(T)": 54.3, "ωB97M-V in C-PCM": 35.8}, "energy_without_thermal_terms_by_ωB97M-V_kJ_per_mol": -35.0, "centre": "Si2", "centre's_charge": 1.92, "centre's_neighbours": [{"atoms": "Si2–O6", "group": "O(Si), which leaves", "length_ang": 1.846, "bond_order": 0.44, "charge": -0.94, "hydrogen_bonds_accepted": 1}, {"atoms": "Si2–F1", "group": "F", "length_ang": 1.709, "bond_order": 0.5, "charge": -0.64, "hydrogen_bonds_accepted": 0, "angle_from_the_leaving_atom": 179}, {"atoms": "Si2–F3", "group": "F", "length_ang": 1.704, "bond_order": 0.49, "charge": -0.66, "hydrogen_bonds_accepted": 0, "angle_from_the_leaving_atom": 89}, {"atoms": "Si2–O4", "group": "O(Si)", "length_ang": 1.736, "bond_order": 0.56, "charge": -1.02, "hydrogen_bonds_accepted": 0, "angle_from_the_leaving_atom": 87}, {"atoms": "Si2–F8", "group": "F", "length_ang": 1.716, "bond_order": 0.49, "charge": -0.66, "hydrogen_bonds_accepted": 0, "angle_from_the_leaving_atom": 90}, {"atoms": "Si2–O10", "group": "OH", "length_ang": 1.812, "bond_order": 0.51, "charge": -0.84, "hydrogen_bonds_accepted": 1, "angle_from_the_leaving_atom": 89}], "other_changing_bonds": [{"atoms": "O6–H18", "length_ang": 1.291, "bond_order": 0.34}, {"atoms": "O9–H18", "length_ang": 1.139, "bond_order": 0.49}, {"atoms": "O9–H19", "length_ang": 1.084, "bond_order": 0.56}, {"atoms": "O10–H19", "length_ang": 1.398, "bond_order": 0.27}]}, {"point": "intermediate 3", "what": "an adduct", "molecules": "Si₃H₈O₃F₃⁻ + H₂O", "free_energy_at_25_C_kJ_per_mol": {"ωB97M-V": 21.4, "PBE0-D3(BJ)": 35.1, "r²SCAN-D4": 20.1, "LC-ωPBE-D3(BJ)": 31.4, "CCSD(T)": 33.9, "ωB97M-V in C-PCM": 17.8}, "energy_without_thermal_terms_by_ωB97M-V_kJ_per_mol": -59.6, "note": "It's the same molecule as intermediate 4, but for its conformer and any protons away from the centre, with a like group named as the one that leaves. So no saddle need be crossed between them.", "centre": "Si2", "centre's_charge": 1.93, "centre's_neighbours": [{"atoms": "Si2–O6", "group": "OH(Si), which leaves", "length_ang": 1.966, "bond_order": 0.34, "charge": -0.83, "hydrogen_bonds_accepted": 0}, {"atoms": "Si2–F1", "group": "F", "length_ang": 1.697, "bond_order": 0.5, "charge": -0.65, "hydrogen_bonds_accepted": 0, "angle_from_the_leaving_atom": 87}, {"atoms": "Si2–F3", "group": "F", "length_ang": 1.711, "bond_order": 0.49, "charge": -0.65, "hydrogen_bonds_accepted": 0, "angle_from_the_leaving_atom": 88}, {"atoms": "Si2–O4", "group": "O(Si)", "length_ang": 1.735, "bond_order": 0.55, "charge": -1.01, "hydrogen_bonds_accepted": 0, "angle_from_the_leaving_atom": 81}, {"atoms": "Si2–F8", "group": "F", "length_ang": 1.692, "bond_order": 0.52, "charge": -0.64, "hydrogen_bonds_accepted": 0, "angle_from_the_leaving_atom": 176}, {"atoms": "Si2–O10", "group": "OH", "length_ang": 1.749, "bond_order": 0.59, "charge": -0.9, "hydrogen_bonds_accepted": 1, "angle_from_the_leaving_atom": 88}]}, {"point": "saddle 3", "what": "Between the two ends of its descents, Si2–O6 breaks.", "unstable_mode_per_cm": "46i", "that_mode_mostly_changes": ["Si2–O6"], "free_energy_at_25_C_kJ_per_mol": {"ωB97M-V": 19.1, "PBE0-D3(BJ)": 33.0, "r²SCAN-D4": 17.3, "LC-ωPBE-D3(BJ)": 32.4, "CCSD(T)": 29.7, "ωB97M-V in C-PCM": 17.4}, "energy_without_thermal_terms_by_ωB97M-V_kJ_per_mol": -60.1, "note": "By ωB97M-V, with the thermal terms, it lies under a neighbouring minimum, and so is no barrier from that side.", "centre": "Si2", "centre's_charge": 1.96, "centre's_neighbours": [{"atoms": "Si2–O6", "group": "OH(Si), which leaves", "length_ang": 2.453, "bond_order": 0.14, "charge": -0.88, "hydrogen_bonds_accepted": 0}, {"atoms": "Si2–F1", "group": "F", "length_ang": 1.694, "bond_order": 0.52, "charge": -0.61, "hydrogen_bonds_accepted": 0, "angle_from_the_leaving_atom": 78}, {"atoms": "Si2–F3", "group": "F", "length_ang": 1.656, "bond_order": 0.56, "charge": -0.62, "hydrogen_bonds_accepted": 0, "angle_from_the_leaving_atom": 174}, {"atoms": "Si2–O4", "group": "O(Si)", "length_ang": 1.709, "bond_order": 0.61, "charge": -1.04, "hydrogen_bonds_accepted": 0, "angle_from_the_leaving_atom": 85}, {"atoms": "Si2–F8", "group": "F", "length_ang": 1.681, "bond_order": 0.53, "charge": -0.63, "hydrogen_bonds_accepted": 0, "angle_from_the_leaving_atom": 81}, {"atoms": "Si2–O10", "group": "OH", "length_ang": 1.72, "bond_order": 0.62, "charge": -0.9, "hydrogen_bonds_accepted": 1, "angle_from_the_leaving_atom": 84}]}, {"point": "the products' complex", "molecules": "Si₂H₄O₂F₃⁻ + SiH₄O + H₂O", "free_energy_at_25_C_kJ_per_mol": {"ωB97M-V": -17.6, "PBE0-D3(BJ)": -11.3, "r²SCAN-D4": -19.9, "LC-ωPBE-D3(BJ)": -10.3, "CCSD(T)": -11.0, "ωB97M-V in C-PCM": -17.1}, "energy_without_thermal_terms_by_ωB97M-V_kJ_per_mol": -89.2, "centre": "Si2", "centre's_charge": 2.0, "centre's_neighbours": [{"atoms": "Si2–O6", "group": "OH(Si), which leaves", "length_ang": 4.804, "bond_order": 0, "charge": -0.95, "hydrogen_bonds_accepted": 0}, {"atoms": "Si2–F1", "group": "F", "length_ang": 1.703, "bond_order": 0.51, "charge": -0.65, "hydrogen_bonds_accepted": 0}, {"atoms": "Si2–F3", "group": "F", "length_ang": 1.711, "bond_order": 0.49, "charge": -0.65, "hydrogen_bonds_accepted": 0}, {"atoms": "Si2–O4", "group": "O(Si)", "length_ang": 1.66, "bond_order": 0.68, "charge": -1.03, "hydrogen_bonds_accepted": 0}, {"atoms": "Si2–F8", "group": "F", "length_ang": 1.644, "bond_order": 0.59, "charge": -0.6, "hydrogen_bonds_accepted": 0}, {"atoms": "Si2–O10", "group": "OH", "length_ang": 1.678, "bond_order": 0.68, "charge": -0.88, "hydrogen_bonds_accepted": 1}], "imaginary_modes_counted_as_real_per_cm": ["22i"]}], "barrier": {"at_25_C_kJ_per_mol": {"ωB97M-V": 64.7, "PBE0-D3(BJ)": 61.2, "r²SCAN-D4": 52.0, "LC-ωPBE-D3(BJ)": 59.7, "CCSD(T)": 76.9, "ωB97M-V in C-PCM": 62.2}, "range_over_the_methods_kJ_per_mol": 24.9, "that_range_as_percent_of_ωB97M-V's_barrier": 38, "by_ωB97M-V_it_runs": "from intermediate 1 to saddle 2", "its_parts_by_ωB97M-V_kJ_per_mol": {"energy_in_a_vacuum": 107.8, "the_continuum": -46.6, "zero_point_energy": -8.3, "thermal_enthalpy": -7.8, "minus_T_times_entropy": 19.7}, "the_same_rise_by_the_structures'_B3LYP-D4_kJ_per_mol": 62.4}, "rates": [{"celsius": 25, "barrier_by_ωB97M-V_kJ_per_mol": 64.7, "log10_of_the_rate_per_second_with_1_mol_per_L_of_etchant": {"ωB97M-V": 1.5, "PBE0-D3(BJ)": 2.1, "r²SCAN-D4": 3.7, "LC-ωPBE-D3(BJ)": 2.3, "CCSD(T)": -0.7, "ωB97M-V in C-PCM": 1.9}, "log10_of_the_dilute_rate_constant_from_the_separate_reactants_by_ωB97M-V_L_per_mol_s": 6.2}, {"celsius": 80, "barrier_by_ωB97M-V_kJ_per_mol": 67.9, "log10_of_the_rate_per_second_with_1_mol_per_L_of_etchant": {"ωB97M-V": 2.8, "PBE0-D3(BJ)": 3.3, "r²SCAN-D4": 4.7, "LC-ωPBE-D3(BJ)": 3.6, "CCSD(T)": 1.0, "ωB97M-V in C-PCM": 3.2}}], "another_path": {"mechanism": "associative: the centre takes a new group, and the bond breaks afterwards", "points": ["the reactants' complex", "held point 1", "intermediate 1", "saddle 1", "intermediate 2", {"point": "saddle 4", "what": "Between the two ends of its descents, H17 moves from O10 to O9 and H18 moves from O9 to O4.", "unstable_mode_per_cm": "717i", "that_mode_mostly_changes": ["O4–H18", "O9–H18", "O10–H17"], "free_energy_at_25_C_kJ_per_mol": {"ωB97M-V": 37.7, "PBE0-D3(BJ)": 43.9, "r²SCAN-D4": 23.9, "LC-ωPBE-D3(BJ)": 42.6, "CCSD(T)": 54.2, "ωB97M-V in C-PCM": 36.9}, "energy_without_thermal_terms_by_ωB97M-V_kJ_per_mol": -34.8, "centre": "Si2", "centre's_charge": 1.92, "centre's_neighbours": [{"atoms": "Si2–O6", "group": "O(Si), which leaves", "length_ang": 1.741, "bond_order": 0.56, "charge": -1.02, "hydrogen_bonds_accepted": 0}, {"atoms": "Si2–F1", "group": "F", "length_ang": 1.704, "bond_order": 0.51, "charge": -0.65, "hydrogen_bonds_accepted": 0, "angle_from_the_leaving_atom": 93}, {"atoms": "Si2–F3", "group": "F", "length_ang": 1.7, "bond_order": 0.5, "charge": -0.66, "hydrogen_bonds_accepted": 0, "angle_from_the_leaving_atom": 91}, {"atoms": "Si2–O4", "group": "O(Si)", "length_ang": 1.854, "bond_order": 0.44, "charge": -0.94, "hydrogen_bonds_accepted": 1, "angle_from_the_leaving_atom": 88}, {"atoms": "Si2–F8", "group": "F", "length_ang": 1.718, "bond_order": 0.48, "charge": -0.65, "hydrogen_bonds_accepted": 0, "angle_from_the_leaving_atom": 92}, {"atoms": "Si2–O10", "group": "OH", "length_ang": 1.813, "bond_order": 0.51, "charge": -0.84, "hydrogen_bonds_accepted": 1, "angle_from_the_leaving_atom": 176}], "other_changing_bonds": [{"atoms": "O4–H18", "length_ang": 1.282, "bond_order": 0.34}, {"atoms": "O9–H17", "length_ang": 1.086, "bond_order": 0.56}, {"atoms": "O9–H18", "length_ang": 1.144, "bond_order": 0.48}, {"atoms": "O10–H17", "length_ang": 1.393, "bond_order": 0.28}]}, {"point": "intermediate 4", "what": "an adduct", "molecules": "Si₃H₈O₃F₃⁻ + H₂O", "free_energy_at_25_C_kJ_per_mol": {"ωB97M-V": 21.4, "PBE0-D3(BJ)": 35.2, "r²SCAN-D4": 20.1, "LC-ωPBE-D3(BJ)": 31.4, "CCSD(T)": 33.8, "ωB97M-V in C-PCM": 17.7}, "energy_without_thermal_terms_by_ωB97M-V_kJ_per_mol": -59.5, "note": "It's the same molecule as intermediate 3, but for its conformer and any protons away from the centre, with a like group named as the one that leaves. So no saddle need be crossed between them.", "centre": "Si2", "centre's_charge": 1.93, "centre's_neighbours": [{"atoms": "Si2–O6", "group": "O(Si), which leaves", "length_ang": 1.735, "bond_order": 0.55, "charge": -1.01, "hydrogen_bonds_accepted": 0}, {"atoms": "Si2–F1", "group": "F", "length_ang": 1.693, "bond_order": 0.52, "charge": -0.64, "hydrogen_bonds_accepted": 0, "angle_from_the_leaving_atom": 94}, {"atoms": "Si2–F3", "group": "F", "length_ang": 1.697, "bond_order": 0.5, "charge": -0.65, "hydrogen_bonds_accepted": 0, "angle_from_the_leaving_atom": 91}, {"atoms": "Si2–O4", "group": "OH(Si)", "length_ang": 1.963, "bond_order": 0.34, "charge": -0.83, "hydrogen_bonds_accepted": 0, "angle_from_the_leaving_atom": 81}, {"atoms": "Si2–F8", "group": "F", "length_ang": 1.713, "bond_order": 0.49, "charge": -0.66, "hydrogen_bonds_accepted": 0, "angle_from_the_leaving_atom": 91}, {"atoms": "Si2–O10", "group": "OH", "length_ang": 1.749, "bond_order": 0.59, "charge": -0.9, "hydrogen_bonds_accepted": 1, "angle_from_the_leaving_atom": 170}]}, "intermediate 3", "saddle 3", "the products' complex"], "barrier_at_25_C_kJ_per_mol": {"ωB97M-V": 64.7, "PBE0-D3(BJ)": 61.0, "r²SCAN-D4": 52.0, "LC-ωPBE-D3(BJ)": 59.5, "CCSD(T)": 76.9, "ωB97M-V in C-PCM": 63.4}}, "a_third_path": {"mechanism": "associative: the centre takes a new group, and the bond breaks afterwards", "points": ["the reactants' complex", "held point 1", "intermediate 1", "saddle 1", "intermediate 2", {"point": "saddle 5", "what": "Between the two ends of its descents, Si2–O6 breaks, H18 moves from O9 to O6 and H19 moves from O10 to O9.", "unstable_mode_per_cm": "696i", "that_mode_mostly_changes": ["O6–H18", "O9–H18", "O10–H19"], "free_energy_at_25_C_kJ_per_mol": {"ωB97M-V": 38.1, "PBE0-D3(BJ)": 45.4, "r²SCAN-D4": 23.2, "LC-ωPBE-D3(BJ)": 44.8, "CCSD(T)": 54.8, "ωB97M-V in C-PCM": 38.6}, "energy_without_thermal_terms_by_ωB97M-V_kJ_per_mol": -34.3, "centre": "Si2", "centre's_charge": 1.91, "centre's_neighbours": [{"atoms": "Si2–O6", "group": "O(Si), which leaves", "length_ang": 1.865, "bond_order": 0.44, "charge": -0.93, "hydrogen_bonds_accepted": 1}, {"atoms": "Si2–F1", "group": "F", "length_ang": 1.71, "bond_order": 0.48, "charge": -0.65, "hydrogen_bonds_accepted": 0, "angle_from_the_leaving_atom": 88}, {"atoms": "Si2–F3", "group": "F", "length_ang": 1.705, "bond_order": 0.5, "charge": -0.65, "hydrogen_bonds_accepted": 0, "angle_from_the_leaving_atom": 89}, {"atoms": "Si2–O4", "group": "O(Si)", "length_ang": 1.735, "bond_order": 0.58, "charge": -1.04, "hydrogen_bonds_accepted": 0, "angle_from_the_leaving_atom": 179}, {"atoms": "Si2–F8", "group": "F", "length_ang": 1.715, "bond_order": 0.49, "charge": -0.63, "hydrogen_bonds_accepted": 0, "angle_from_the_leaving_atom": 86}, {"atoms": "Si2–O10", "group": "OH", "length_ang": 1.806, "bond_order": 0.5, "charge": -0.85, "hydrogen_bonds_accepted": 1, "angle_from_the_leaving_atom": 88}], "other_changing_bonds": [{"atoms": "O6–H18", "length_ang": 1.288, "bond_order": 0.34}, {"atoms": "O9–H18", "length_ang": 1.14, "bond_order": 0.49}, {"atoms": "O9–H19", "length_ang": 1.086, "bond_order": 0.56}, {"atoms": "O10–H19", "length_ang": 1.389, "bond_order": 0.28}]}, "the products' complex"], "barrier_at_25_C_kJ_per_mol": {"ωB97M-V": 65.1, "PBE0-D3(BJ)": 62.5, "r²SCAN-D4": 51.4, "LC-ωPBE-D3(BJ)": 61.6, "CCSD(T)": 77.5, "ωB97M-V in C-PCM": 65.1}}, "net_reaction": {"about": "That bond's reaction with the neutral reagent, between separate molecules in the continuum with no explicit water, each at 1 mol/L but for water, which is pure. Against eight measured equilibria, ωB97M-V's net reactions are 28 kJ/mol (109%) too favourable for the four in which HF replaces a borate's OH, and 6 (47%) off on average for the rest. Against the NBS tables (Wagman et al., J. Phys. Chem. Ref. Data 11, Suppl. 2, 1982), ωB97M-V in SMD hydrates a lone HF 14 kJ/mol (43%) too weakly, and a water 4 kJ/mol (16%) too strongly, which by itself makes the side with HF too high.", "smiles": "F + F[Si](F)(O[SiH3])O[SiH3] >> F[Si](F)(F)O[SiH3] + O[SiH3]", "free_energy_at_25_C_kJ_per_mol": {"ωB97M-V": -13.7, "PBE0-D3(BJ)": -11.6, "r²SCAN-D4": -17.3, "LC-ωPBE-D3(BJ)": -9.1, "CCSD(T)": -13.4, "ωB97M-V in C-PCM": -10.6}, "energy_without_thermal_terms_by_ωB97M-V_kJ_per_mol": -11.5}, "starts_in_the_search": 10216, "series": ["Si–OSiH₃, with F or OSiH₃ on the centre, in which what changes is the number of OSiH₃ groups on the centre", "Si(OSiH₃)–OSiH₃, with OH or F on the centre, in which what changes is the number of F groups on the centre", "Si(OSiH₃)F₂–OSiH₃ with each etchant"], "structures_ang": {"the separate cluster": ["F 0.261 2.665 0.626", "Si -0.542 1.388 0.104", "F -1.991 1.951 -0.260", "O 0.155 0.840 -1.214", "Si 0.895 -0.224 -2.245", "O -0.681 0.331 1.283", "Si -0.407 -1.057 2.145", "H 0.279 -0.064 -3.579", "H 0.693 -1.600 -1.737", "H 2.336 0.105 -2.293", "H 0.588 -1.880 1.422", "H 0.105 -0.674 3.479", "H -1.691 -1.781 2.269"], "the reactants' complex": ["F 0.400 1.808 0.904", "Si -0.546 0.631 1.430", "F -0.771 1.031 2.968", "O 0.210 -0.773 1.450", "Si 0.672 -2.134 0.621", "O -1.986 0.677 0.748", "Si -2.940 0.561 -0.603", "F 2.403 0.799 -1.857", "O 0.007 0.107 -1.388", "O 3.409 1.085 0.475", "H -0.431 -2.617 -0.236", "H 0.965 -3.149 1.661", "H 1.893 -1.875 -0.166", "H -2.639 1.666 -1.537", "H -2.756 -0.754 -1.252", "H -4.335 0.684 -0.121", "H -0.222 -0.571 -2.038", "H 0.959 0.369 -1.601", "H 3.016 0.975 -0.446", "H 2.692 1.480 0.992"], "held point 1": ["F 1.577 -0.266 -1.580", "Si -0.014 -0.320 -1.696", "F -0.261 -0.617 -3.250", "O -0.623 1.111 -1.362", "Si -1.565 2.253 -0.626", "O -0.611 -1.545 -0.875", "Si -1.285 -2.143 0.523", "F 0.614 -0.240 1.518", "O 1.547 2.099 1.103", "O 2.596 -1.828 1.236", "H -2.845 2.337 -1.368", "H -0.855 3.547 -0.694", "H -1.821 1.864 0.777", "H -0.276 -2.836 1.344", "H -2.269 -3.153 0.053", "H -2.016 -1.092 1.257", "H 1.799 2.131 0.169", "H 1.171 1.175 1.239", "H 3.319 -1.281 0.897", "H 1.820 -1.195 1.336"], "intermediate 1": ["F -2.634 0.478 1.142", "Si -1.113 0.218 0.588", "F -0.677 -0.293 2.174", "O -0.721 -1.278 -0.032", "Si -0.264 -2.691 0.706", "O 0.009 1.434 0.622", "Si 1.191 1.893 1.675", "F -1.637 0.736 -0.955", "O 0.506 -1.159 -2.648", "O 0.149 1.673 -2.803", "H -1.296 -3.149 1.666", "H 1.039 -2.548 1.394", "H -0.130 -3.691 -0.379", "H 2.152 0.790 1.920", "H 0.618 2.344 2.966", "H 1.908 3.027 1.044", "H 0.502 -0.196 -2.832", "H 0.030 -1.222 -1.797", "H -0.500 1.484 -2.093", "H 0.866 2.150 -2.358"], "saddle 1": ["F -2.541 -0.628 -0.461", "Si -1.050 0.063 -0.166", "F -0.427 -0.929 -1.380", "O -1.135 1.490 -1.019", "Si -0.372 2.129 -2.318", "O 0.507 0.071 0.545", "Si 1.064 0.923 1.840", "F -1.695 0.649 1.285", "O 1.712 -2.402 0.431", "O -1.012 -2.278 1.199", "H -0.819 1.484 -3.580", "H -0.703 3.573 -2.379", "H 1.102 1.976 -2.206", "H 0.695 2.358 1.755", "H 0.579 0.370 3.129", "H 2.544 0.811 1.814", "H -0.110 -2.574 0.957", "H 1.405 -1.475 0.304", "H 1.861 -2.743 -0.464", "H -1.606 -2.868 0.712"], "intermediate 2": ["F -2.608 -0.650 -0.551", "Si -1.056 -0.149 -0.081", "F -0.413 -0.956 -1.433", "O -1.141 1.376 -0.844", "Si -0.388 2.022 -2.133", "O 0.557 0.005 0.566", "Si 1.112 1.017 1.728", "F -1.714 0.421 1.377", "O 1.610 -2.499 0.581", "O -1.034 -1.982 0.825", "H -0.873 1.448 -3.418", "H -0.669 3.481 -2.153", "H 1.087 1.836 -2.079", "H 0.644 2.413 1.534", "H 0.729 0.579 3.096", "H 2.597 1.008 1.649", "H -0.141 -2.409 0.753", "H 1.484 -1.529 0.451", "H 1.885 -2.840 -0.284", "H -1.668 -2.593 0.414"], "saddle 2": ["F 0.229 2.454 -0.677", "Si 0.104 0.756 -0.530", "F -1.547 0.807 -0.949", "O -0.252 0.845 1.167", "Si -0.059 1.960 2.328", "O -0.030 -1.077 -0.351", "Si -0.235 -1.856 1.094", "F 1.792 0.655 -0.239", "O -0.050 -1.821 -2.622", "O 0.447 0.538 -2.295", "H -1.000 3.105 2.182", "H 1.321 2.519 2.373", "H -0.333 1.319 3.642", "H -0.204 -3.304 0.747", "H 0.867 -1.605 2.051", "H -1.543 -1.587 1.734", "H 1.382 0.705 -2.485", "H -0.102 -1.673 -1.494", "H 0.165 -0.764 -2.719", "H -0.949 -1.979 -2.957"], "intermediate 3": ["F 0.994 0.337 1.654", "Si 1.017 0.307 -0.043", "F 0.917 0.379 -1.750", "O 0.445 -1.330 -0.054", "Si 1.080 -2.782 -0.408", "O -0.916 0.666 0.014", "Si -2.065 -0.569 0.011", "F 2.651 -0.127 -0.099", "O -1.010 3.189 0.670", "O 1.291 2.034 -0.001", "H 2.077 -3.222 0.606", "H -0.024 -3.777 -0.426", "H 1.747 -2.807 -1.738", "H -2.032 -1.328 -1.252", "H -3.350 0.175 0.077", "H -1.981 -1.439 1.200", "H -0.046 2.981 0.524", "H -1.104 3.335 1.624", "H -1.168 1.603 0.279", "H 1.477 2.375 -0.887"], "saddle 3": ["F -0.433 -0.214 1.802", "Si -0.281 1.106 0.751", "F -0.327 2.282 1.917", "O 1.410 0.869 0.692", "Si 2.457 -0.033 1.562", "O -0.373 -0.775 -0.820", "Si -0.939 -2.258 -0.331", "F -1.946 1.025 0.527", "O -1.265 0.804 -2.805", "O -0.216 2.061 -0.678", "H 2.317 -1.486 1.287", "H 3.832 0.377 1.174", "H 2.310 0.182 3.026", "H -2.241 -2.157 0.372", "H -1.122 -3.116 -1.531", "H 0.073 -2.864 0.558", "H -0.756 -0.372 -1.642", "H -0.970 1.435 -2.096", "H 0.700 2.248 -0.929", "H -2.230 0.886 -2.836"], "the products' complex": ["F 2.110 -1.326 -1.417", "Si 0.466 -1.019 -1.739", "F -1.162 -0.696 -2.153", "O 0.019 -1.704 -0.295", "Si -1.419 -1.875 0.491", "O 0.246 2.260 1.766", "Si 1.222 0.988 2.152", "F 0.571 -2.000 -3.054", "O -1.024 2.233 -0.590", "O 0.767 0.627 -1.876", "H -2.051 -0.560 0.760", "H -2.362 -2.720 -0.283", "H -1.133 -2.544 1.782", "H 0.437 -0.233 2.469", "H 2.166 0.666 1.052", "H 1.984 1.394 3.357", "H -1.846 1.723 -0.527", "H -0.415 1.667 -1.126", "H -0.258 2.241 0.904", "H 1.680 0.878 -1.671"], "saddle 4": ["F -0.883 -0.316 2.524", "Si -0.239 -0.413 0.949", "F -1.252 -1.725 0.573", "O 0.485 -0.534 -0.754", "Si -0.123 0.214 -2.098", "O -1.393 0.719 0.302", "Si -1.770 2.268 0.613", "F 0.870 0.845 1.323", "O 2.091 -2.291 -0.548", "O 0.996 -1.613 1.513", "H 0.752 -0.233 -3.216", "H -1.510 -0.196 -2.419", "H -0.038 1.691 -2.024", "H -2.107 2.495 2.046", "H -2.963 2.629 -0.200", "H -0.683 3.219 0.256", "H 1.759 -2.141 0.475", "H 1.392 -1.436 -0.847", "H 3.008 -1.977 -0.611", "H 1.607 -1.204 2.143"], "intermediate 4": ["F -0.291 0.434 2.600", "Si 0.204 0.012 1.037", "F -0.455 -1.547 1.154", "O 0.653 -0.407 -0.826", "Si -0.332 0.036 -2.122", "O -1.242 0.603 0.282", "Si -2.465 1.571 0.736", "F 0.969 1.527 0.811", "O 2.711 -1.990 -0.591", "O 1.739 -0.676 1.514", "H -0.477 1.500 -2.210", "H 0.441 -0.432 -3.302", "H -1.631 -0.664 -2.119", "H -1.995 2.853 1.326", "H -3.359 0.915 1.730", "H -3.275 1.886 -0.470", "H 2.506 -1.674 0.331", "H 1.429 -1.035 -0.953", "H 2.475 -2.930 -0.604", "H 2.393 0.019 1.676"], "saddle 5": ["F -0.841 1.099 0.356", "Si -0.211 -0.488 0.261", "F 0.489 -2.034 0.095", "O -0.948 -0.950 1.762", "Si -1.864 -0.113 2.810", "O 0.550 -0.011 -1.373", "Si -0.154 -0.172 -2.859", "F -1.571 -0.991 -0.655", "O 2.609 1.028 -0.738", "O 1.285 0.111 1.076", "H -3.140 0.371 2.213", "H -1.162 1.067 3.387", "H -2.217 -1.016 3.940", "H 0.837 0.356 -3.834", "H -1.398 0.623 -2.992", "H -0.429 -1.588 -3.202", "H 1.731 -0.604 1.553", "H 1.674 0.602 -1.234", "H 2.192 0.713 0.213", "H 2.568 1.998 -0.779"]}, "run_times": ["search by a learned potential (OrbMol-v2) plus a model of solvation, 2 runs (13 to 20 atoms): 125 to 1,031 s each on 16 vCPUs (AMD EPYC).", "convergence of saddles, with the descents to their ends, by B3LYP-D4 in C-PCM water, in PySCF, 6 runs (20 atoms): 380 to 1,504 s each on 8 vCPUs (AMD EPYC).", "relaxation of the lowest candidates by B3LYP-D4 in C-PCM water, in PySCF, 6 runs (20 atoms): 240 to 363 s each on 8 vCPUs (AMD EPYC).", "vibrations by B3LYP-D4 in C-PCM water, in PySCF, 13 runs (13 to 20 atoms): 110 to 474 s each on 16 vCPUs (AMD EPYC, Intel Xeon).", "def2-TZVPD single points in PySCF, in four functionals in SMD water, and in ωB97M-V also in C-PCM and a vacuum, 17 runs (2 to 20 atoms): 11 to 673 s each on 4 vCPUs (AMD EPYC, Intel Xeon).", "relaxation of the lowest candidates by B3LYP-D4 in C-PCM water, in PySCF, 5 runs (2 to 13 atoms): 12 to 272 s each on 4 vCPUs (AMD EPYC, Intel Xeon).", "search by a learned potential (OrbMol-v2) plus a model of solvation, 4 runs (2 to 9 atoms): 11 to 398 s each on 4 vCPUs (AMD EPYC).", "vibrations by B3LYP-D4 in C-PCM water, in PySCF, 4 runs (2 to 9 atoms): 7 to 130 s each on 4 vCPUs (AMD EPYC)."]}